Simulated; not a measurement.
{"formula": "CsAlH4", "space_group": "Pnma", "property": "phonon spectrum", "method": {"name": "harmonic phonons by finite displacements in r²SCAN", "program": "The DFT code for the forces and phonopy 4.13 for the interpolation, with our own scripts for the force constants and sums", "known_error": "In our tests of r²SCAN on insulators without moments, the highest optical frequency at Γ, without any longitudinal shift, was typically 1.3% from the measured one (91 crystals) and the entropy at 298 K 1.2% (62), with nine in ten within about 6 and 4%, but one soft polar mode was 30% too low."}, "notes": ["The force constants are from frozen waves at 8 distinct wavevectors, on a superlattice that is at least 12 Å across.", "The LO–TO splitting is from Born charges and ε∞ found by perturbation theory with r²SCAN.", "The optical frequencies at Γ are without the shift of the longitudinal modes.", "The sums over the modes are given whether or not the crystal survives to each temperature, and leave out anharmonicity and thermal expansion.", "An instability between the calculated wavevectors could be missed, as could a weak one to a uniform strain.", "The Debye temperature is that of a Debye spectrum with the same mean frequency, and can lie far from the usual one, which rests on the sound waves.", "The dispersion's lines are in the reciprocal axes of the conventional cell, and run from Γ up to the wave that doubles the primitive cell. A point with * is interpolated, which is least sure for the lowest branches, and can make a real mode imaginary. At ζ = 0 the longitudinal modes have their shift for that direction.", "Wavevectors q are in the reciprocal axes of the conventional cell.", "The remaining notes are on the crystal's structure and ground state.", "The gap in r²SCAN is typically 20 to 30% too narrow, by our tests."], "structure": {"cell": {"a": 9.949, "b": 6.029, "c": 7.882}, "sites": [["Cs", "4c", 0.1809, 0.25, 0.1621], ["Al", "4c", 0.065, 0.25, 0.6847], ["H", "4c", 0.1902, 0.25, 0.5521], ["H", "4c", 0.4194, 0.25, 0.9088], ["H", "8d", 0.0785, 0.0324, 0.8064]], "relaxed_in": "r²SCAN", "starting_structure": "a calculated one from the Materials Cloud three-dimensional crystals database, as copied in the data set Massive Atomic Diversity"}, "values": {"has_imaginary_modes": false, "highest_frequency_cm-1": 1807, "optical_frequencies_at_gamma_cm-1": [34, 35, 37, 38, 39, 44, 48, 57, 69, 84, 89, 90, 90, 92, 102, 102, 105, 117, 118, 120, 123, 249, 253, 258, 260, 263, 264, 292, 294, 300, 308, 310, 325, 719, 722, 731, 752, 752, 757, 768, 771, 781, 785, 787, 789, 791, 792, 795, 801, 805, 820, 839, 870, 1706, 1707, 1712, 1715, 1718, 1724, 1731, 1742, 1744, 1746, 1747, 1771, 1799, 1802, 1803, 1806], "highest_longitudinal_frequency_at_gamma_cm-1": 1807, "frequencies_at_zone_boundary_cm-1": {"q = (0, 0, 1/2)": [22, 22, 27, 27, 40, 40, 44, 44, 52, 52, 64, 64, 88, 88, 89, 89, 104, 104, 105, 105, 118, 118, 124, 124, 246, 246, 259, 259, 269, 269, 289, 289, 293, 293, 324, 324, 722, 722, 752, 752, 765, 765, 769, 769, 785, 785, 790, 790, 793, 793, 794, 794, 835, 835, 857, 857, 1707, 1707, 1714, 1714, 1727, 1727, 1744, 1744, 1751, 1751, 1759, 1759, 1801, 1801, 1805, 1805], "q = (1/2, 0, 0)": [24, 24, 28, 28, 38, 38, 42, 42, 45, 45, 49, 49, 89, 89, 93, 93, 99, 99, 103, 103, 121, 121, 129, 129, 258, 258, 265, 265, 271, 271, 275, 275, 306, 306, 316, 316, 721, 721, 739, 739, 755, 755, 770, 770, 785, 785, 789, 789, 794, 794, 813, 813, 821, 821, 872, 872, 1707, 1707, 1714, 1714, 1721, 1721, 1735, 1735, 1746, 1746, 1777, 1777, 1801, 1801, 1806, 1806], "q = (0, 1/2, 0)": [28, 28, 34, 34, 37, 37, 41, 41, 48, 48, 50, 50, 79, 79, 84, 84, 108, 108, 112, 112, 118, 118, 119, 119, 249, 249, 265, 265, 293, 293, 294, 294, 306, 306, 307, 307, 724, 724, 744, 744, 772, 772, 784, 784, 789, 789, 792, 792, 795, 795, 806, 806, 820, 820, 831, 831, 1714, 1714, 1719, 1719, 1729, 1729, 1742, 1742, 1744, 1744, 1755, 1755, 1801, 1801, 1804, 1804], "q = (1/2, 1/2, 0)": [32, 32, 32, 32, 37, 37, 37, 37, 51, 51, 51, 51, 82, 82, 82, 82, 109, 109, 109, 109, 119, 119, 119, 119, 262, 262, 262, 262, 290, 290, 290, 290, 306, 306, 306, 306, 731, 731, 731, 731, 777, 777, 777, 777, 794, 794, 794, 794, 802, 802, 802, 802, 824, 824, 824, 824, 1719, 1719, 1719, 1719, 1728, 1728, 1728, 1728, 1754, 1754, 1754, 1754, 1802, 1802, 1802, 1802], "q = (1/2, 0, 1/2)": [32, 32, 33, 33, 39, 39, 40, 40, 49, 49, 58, 58, 89, 89, 96, 96, 98, 98, 104, 104, 119, 119, 126, 126, 259, 259, 268, 268, 269, 269, 270, 270, 293, 293, 324, 324, 722, 722, 752, 752, 754, 754, 769, 769, 785, 785, 794, 794, 794, 794, 796, 796, 846, 846, 851, 851, 1707, 1707, 1713, 1713, 1729, 1729, 1733, 1733, 1747, 1747, 1770, 1770, 1802, 1802, 1805, 1805], "q = (0, 1/2, 1/2)": [33, 33, 33, 33, 38, 38, 45, 45, 49, 49, 60, 60, 76, 76, 94, 94, 101, 101, 110, 110, 117, 117, 121, 121, 238, 238, 273, 273, 278, 278, 298, 298, 309, 309, 310, 310, 723, 723, 734, 734, 771, 771, 779, 779, 787, 787, 788, 788, 796, 796, 816, 816, 816, 816, 844, 844, 1714, 1714, 1719, 1719, 1723, 1723, 1748, 1748, 1749, 1749, 1751, 1751, 1801, 1801, 1805, 1805], "q = (1/2, 1/2, 1/2)": [36, 36, 36, 36, 41, 41, 41, 41, 55, 55, 55, 55, 86, 86, 86, 86, 105, 105, 105, 105, 119, 119, 119, 119, 257, 257, 257, 257, 288, 288, 288, 288, 310, 310, 310, 310, 727, 727, 727, 727, 775, 775, 775, 775, 789, 789, 789, 789, 805, 805, 805, 805, 831, 831, 831, 831, 1715, 1715, 1715, 1715, 1734, 1734, 1734, 1734, 1753, 1753, 1753, 1753, 1803, 1803, 1803, 1803]}, "dispersion_cm-1": {"(ζ, 0, 0)": {"ζ = 0": [0, 0, 0, 34, 35, 37, 38, 39, 44, 48, 57, 69, 89, 90, 90, 92, 93, 102, 102, 105, 118, 120, 123, 136, 249, 253, 258, 260, 263, 264, 292, 294, 300, 308, 310, 325, 719, 723, 731, 752, 752, 757, 768, 771, 785, 787, 789, 791, 792, 795, 800, 805, 819, 839, 870, 873, 1706, 1707, 1712, 1715, 1718, 1724, 1731, 1742, 1744, 1747, 1771, 1782, 1799, 1803, 1805, 1806], "ζ = 1/4*": [12, 15, 22, 32, 36, 36, 39, 39, 44, 48, 55, 61, 89, 90, 92, 93, 95, 102, 102, 104, 120, 122, 122, 134, 256, 257, 259, 260, 263, 265, 286, 289, 302, 309, 310, 322, 720, 722, 733, 747, 753, 757, 769, 771, 785, 787, 789, 790, 793, 795, 807, 808, 818, 834, 871, 873, 1707, 1707, 1713, 1715, 1719, 1723, 1732, 1739, 1745, 1747, 1773, 1781, 1800, 1803, 1806, 1806], "ζ = 1/2": [24, 24, 28, 28, 38, 38, 42, 42, 45, 45, 49, 49, 89, 89, 93, 93, 99, 99, 103, 103, 121, 121, 129, 129, 258, 258, 265, 265, 271, 271, 275, 275, 306, 306, 316, 316, 721, 721, 739, 739, 755, 755, 770, 770, 785, 785, 789, 789, 794, 794, 813, 813, 821, 821, 872, 872, 1707, 1707, 1714, 1714, 1721, 1721, 1735, 1735, 1746, 1746, 1777, 1777, 1801, 1801, 1806, 1806]}, "(0, ζ, 0)": {"ζ = 0": [0, 0, 0, 34, 35, 37, 38, 39, 44, 48, 57, 69, 84, 90, 90, 92, 102, 102, 105, 117, 118, 120, 123, 126, 249, 253, 258, 260, 263, 265, 292, 294, 300, 308, 310, 325, 723, 731, 752, 752, 757, 768, 771, 781, 785, 787, 787, 789, 791, 795, 801, 805, 819, 825, 839, 870, 1707, 1712, 1715, 1718, 1724, 1731, 1742, 1744, 1747, 1747, 1747, 1771, 1799, 1802, 1803, 1806], "ζ = 1/4*": [16, 25, 33, 35, 35, 37, 38, 42, 44, 46, 53, 59, 81, 86, 87, 88, 105, 106, 106, 117, 119, 119, 120, 123, 248, 250, 261, 264, 275, 280, 290, 293, 305, 308, 312, 317, 723, 728, 745, 752, 760, 771, 780, 782, 786, 788, 788, 790, 793, 798, 800, 808, 816, 827, 831, 856, 1710, 1715, 1716, 1720, 1723, 1734, 1738, 1744, 1746, 1746, 1749, 1765, 1800, 1802, 1803, 1805], "ζ = 1/2": [28, 28, 34, 34, 37, 37, 41, 41, 48, 48, 50, 50, 79, 79, 84, 84, 108, 108, 112, 112, 118, 118, 119, 119, 249, 249, 265, 265, 293, 293, 294, 294, 306, 306, 307, 307, 724, 724, 744, 744, 772, 772, 784, 784, 789, 789, 792, 792, 795, 795, 806, 806, 820, 820, 831, 831, 1714, 1714, 1719, 1719, 1729, 1729, 1742, 1742, 1744, 1744, 1755, 1755, 1801, 1801, 1804, 1804]}, "(0, 0, ζ)": {"ζ = 0": [0, 0, 0, 34, 35, 37, 38, 39, 44, 48, 58, 69, 84, 89, 90, 92, 102, 102, 104, 105, 117, 120, 123, 134, 249, 253, 258, 260, 263, 264, 292, 294, 300, 308, 310, 325, 719, 723, 752, 752, 757, 768, 769, 771, 781, 785, 787, 791, 792, 795, 801, 805, 819, 839, 843, 870, 1706, 1707, 1712, 1715, 1724, 1731, 1742, 1744, 1747, 1747, 1756, 1771, 1799, 1802, 1803, 1807], "ζ = 1/4*": [11, 15, 28, 30, 34, 39, 40, 42, 43, 54, 60, 68, 85, 89, 90, 90, 103, 103, 104, 105, 115, 121, 123, 130, 247, 250, 258, 261, 263, 269, 290, 292, 294, 302, 317, 327, 720, 723, 751, 755, 757, 768, 768, 770, 783, 784, 787, 791, 793, 795, 796, 801, 826, 841, 846, 866, 1707, 1707, 1713, 1715, 1725, 1729, 1744, 1745, 1746, 1751, 1755, 1767, 1800, 1802, 1804, 1807], "ζ = 1/2": [22, 22, 27, 27, 40, 40, 44, 44, 52, 52, 64, 64, 88, 88, 89, 89, 104, 104, 105, 105, 118, 118, 124, 124, 246, 246, 259, 259, 269, 269, 289, 289, 293, 293, 324, 324, 722, 722, 752, 752, 765, 765, 769, 769, 785, 785, 790, 790, 793, 793, 794, 794, 835, 835, 857, 857, 1707, 1707, 1714, 1714, 1727, 1727, 1744, 1744, 1751, 1751, 1759, 1759, 1801, 1801, 1805, 1805]}}, "density_of_states": {"bin_width_cm-1": 100, "percent_of_modes": [23, 11, 12, 5, 0, 0, 0, 20, 8, 0, 0, 0, 0, 0, 0, 0, 0, 17, 5]}, "mean_frequency_cm-1": 679, "mean_frequency_by_element_cm-1": {"Cs": 48, "Al": 220, "H": 951}, "debye_temperature_of_the_mean_frequency_K": 1302, "widest_gap_cm-1": 833, "branch_groups": [{"branches": 24, "range_cm-1": [0, 136], "kinetic_energy_percent": {"Cs": 50, "Al": 42}}, {"branches": 12, "range_cm-1": [238, 327], "kinetic_energy_percent": {"H": 96}}, {"branches": 20, "range_cm-1": [719, 873], "kinetic_energy_percent": {"H": 95}}, {"branches": 12, "range_cm-1": [1706, 1782], "kinetic_energy_percent": {"H": 96}}, {"branches": 4, "range_cm-1": [1799, 1807], "kinetic_energy_percent": {"H": 100}}], "zero_point_energy_meV_per_atom": 126.2, "vibrational_free_energy_meV_per_atom": {"50 K": 125, "100 K": 121, "200 K": 107, "298 K": 87, "600 K": -2, "1000 K": -165}, "vibrational_entropy_J_per_K_mol_atoms": {"50 K": 4.9, "100 K": 9.9, "200 K": 17.0, "298 K": 22.2, "600 K": 33.8, "1000 K": 44.3}, "isochoric_heat_capacity_J_per_K_mol_atoms": {"50 K": 5.9, "100 K": 8.7, "200 K": 11.9, "298 K": 14.2, "600 K": 19.0, "1000 K": 22.0}, "isochoric_specific_heat_at_298_K_J_per_g_K": 0.52, "mean_on_site_force_constant_N_per_m": {"Cs": 24, "Al": 277, "H": 75}, "rms_displacement_along_one_axis_at_298_K_Å": {"Cs": 0.204, "Al": 0.208, "H": 0.306}, "rms_displacement_along_one_axis_at_0_K_Å": {"Cs": 0.057, "Al": 0.079, "H": 0.184}, "rms_displacement_by_axis_at_298_K_Å": {"Cs": {"a": 0.191, "b": 0.22, "c": 0.2}, "Al": {"a": 0.207, "b": 0.214, "c": 0.203}, "H": {"a": 0.305, "b": 0.303, "c": 0.31}}}, "ground_state": {"method": "r²SCAN", "program": "dft", "energy_above_hull_meV_per_atom": 0, "magnetic_order": "none"}, "notes_on_the_results": {"notes": ["The zone's boundary is listed only where a wave doubles the cell. The softest mode there has 85% of its kinetic energy on Cs and 13% on Al, and moves the atoms mostly along b."]}, "run_times": {"this_property": ["r²SCAN single point (24 atoms, 32 k-points): 16 s on 4 vCPUs (AMD EPYC).", "r²SCAN single point, 93 runs: from 8 s (24 atoms, 32 k-points) to 18 s (48 atoms, 16 k-points) on 16 vCPUs, summing to 20 min.", "r²SCAN DFPT permittivity and Born charges with their ground state (24 atoms, 24 k-points, further k-points of its own for the field's response): 14 s on 16 vCPUs (AMD EPYC).", "phonopy, phonon spectrum and thermal properties from given force constants (24 atoms): 11 s on 4 vCPUs (Intel Xeon).", "phonopy, phonon density of states from given force constants (24 atoms): 3 s on 4 vCPUs (Intel Xeon).", "phonopy, phonon dispersion from given force constants (24 atoms): 3 s on 4 vCPUs (Intel Xeon).", "Together these used 5.5 vCPU-hours."]}}